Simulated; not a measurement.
{"formula": "CoFeP4O12", "space_group": "C2/c", "property": "a calculation that gave no result", "of": {"calculation": "a core-hole calculation", "settings": {"element": "P", "functional": "r2scan+u"}}, "method": {"name": "a core-hole calculation in r²SCAN+U, for the crystal as relaxed in r²SCAN+U (U = 2.3 eV on Co and 2.5 eV on Fe)", "program": "dft"}, "notes": ["The remaining notes are on the crystal's structure and ground state.", "In our tests on oxides, the gap in r²SCAN with a U missed measured ones by 0.5 eV on average, and was about as often too wide as too narrow.", "r²SCAN+U can choose the wrong magnetic order, or give one to a crystal that really has none."], "structure": {"cell": {"a": 11.861, "b": 8.359, "c": 9.96, "beta": 118.56}, "sites": [["Co", "4c", 0.25, 0.25, 0], ["Fe", "4e", 0, 0.5524, 0.25], ["P", "8f", 0.01, 0.2348, 0.4773], ["P", "8f", 0.195, 0.0065, 0.6968], ["O", "8f", 0.0344, 0.3757, 0.4069], ["O", "8f", 0.0482, 0.2561, 0.918], ["O", "8f", 0.0756, 0.1093, 0.1538], ["O", "8f", 0.142, 0.1399, 0.5658], ["O", "8f", 0.2044, 0.4168, 0.824], ["O", "8f", 0.2322, 0.0761, 0.8479]], "relaxed_in": "r²SCAN+U (U = 2.3 eV on Co and 2.5 eV on Fe)", "starting_structure": "a guess, made by putting other elements into another crystal's structure, and relaxing or resizing it with learned potentials"}, "ground_state": {"method": "r²SCAN+U", "program": "dft", "energy_above_hull_meV_per_atom": 0, "magnetic_order": "antiferromagnetic"}, "notes_on_the_results": {"notes": ["The DFT code gave no binding energy, since with the hole the supercell's moments or occupations changed by more than it allows for a hole."]}, "run_times": {"this_calculation": ["r²SCAN+U single point (72 atoms, 6 k-points, spin-polarised): 16 s on 16 vCPUs (AMD EPYC).", "PBEsol+U DFPT permittivity and Born charges with their ground state (72 atoms, 24 k-points, 32-point k-mesh for the field's response in a reduced basis, spin-polarised): 18 min on 32 vCPUs (AMD EPYC).", "pydefect, image-charge correction: 1 s on 4 vCPUs (Intel Xeon).", "r²SCAN+U ΔSCF core-level binding energy from a ground state and a core-hole run, with its final state rejected (72 atoms, 6 k-points, spin-polarised): 8.9 min on 16 vCPUs (AMD EPYC).", "Together these used 12 vCPU-hours."]}}